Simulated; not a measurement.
{"formula": "La8Cu3O16", "space_group": "P1", "property": "surface energy and band edges", "of": {"face": "(0 1 -1)", "terminations": ["O, with La at 0.17 Å and O at 0.43 Å beneath it as cut", "La, with O at 0.27 Å and O at 0.55 Å beneath it as cut"]}, "method": {"name": "r²SCAN on a slab, with HSE06 for the band edges that are marked so", "program": "dft", "known_error": "Magnets with a gap are untested, and on ten faces of other crystals ionisation energies were on average 0.8 eV too low in r²SCAN and 0.4 eV off in HSE06, and up to 1.7 and 1.1 too low."}, "notes": ["The slab was started in the crystal's magnetic order, and no other was tried at the face.", "The moments are sizes, for each element's outermost atoms, however deep those lie. Each is within a sphere whose radius is about 0.4 of its atom's shortest bond, so a change in that bond at the face changes the value by that alone.", "The cut breaks 25.3 La–O (2.55 to 2.79 Å) and 1.8 Cu–O (1.84 Å) bonds per nm², for the two new faces together.", "The slab's two sides differ, so its energy and stress are their means, and any pair of numbers is in the order of the terminations.", "The slab's atoms weren't shaken in DFT, so any distortion that orders the orbitals at the face may have been missed. In our tests with a U on six faces whose ions have a choice of orbitals, shaking lowered two surface energies, by 12 and 23%.", "The slab is bare and stoichiometric. A learned potential (PET-OMat) chose its cut and starting positions, from which r²SCAN relaxed it, with its middle held. A reconstruction may have been missed.", "The remaining notes are on the crystal's structure and ground state.", "r²SCAN can choose the wrong magnetic order, or give one to a crystal that really has none."], "caution": "Some of these results are doubtful; see the notes after them.", "values": {"mean_surface_energy_J_per_m2": 0.95, "ionisation_energy_eV": [3.97, 3.37], "electron_affinity_eV": [3.71, 3.1], "ionisation_energy_hse06_eV": [4.81, 4.43], "electron_affinity_hse06_eV": [3.63, 3.26], "mean_tensile_surface_stress_averaged_over_directions_N_per_m": -0.2, "outer_atoms_move_out_from_slab_middle_A": [{"O": -0.05}, {"La": -0.29}], "moment_within_spheres_of_topmost_atoms_μB": [{"Cu": 0.51}, {"Cu": 0.42}], "their_moment_within_spheres_in_the_crystal_μB": [{"Cu": 0.01}, {"Cu": 0.37}]}, "structure": {"cell": {"a": 7.092, "b": 7.483, "c": 8.355, "alpha": 116.67, "beta": 96.7, "gamma": 105.22}, "sites": [["La", "1a", 0, 0, 0], ["La", "1a", -0.0017, 0.4815, 0.9964], ["La", "1a", 0.0009, 0.2417, 0.4864], ["La", "1a", 0.0072, 0.7248, 0.4841], ["La", "1a", 0.5479, 0.2027, 0.1345], ["La", "1a", 0.5516, 0.6879, 0.1378], ["La", "1a", 0.5547, 0.449, 0.6226], ["La", "1a", 0.5581, 0.934, 0.6244], ["Cu", "1a", 0.2778, 0.7157, 0.8116], ["Cu", "1a", 0.2766, 0.2145, 0.8093], ["Cu", "1a", 0.2775, 0.9648, 0.3106], ["O", "1a", 0.2731, 0.8382, 0.0595], ["O", "1a", 0.2792, 0.7246, 0.3102], ["O", "1a", 0.2819, 0.4703, 0.8113], ["O", "1a", 0.2733, 0.96, 0.8094], ["O", "1a", 0.2805, 0.5954, 0.5697], ["O", "1a", 0.2734, 0.3367, 0.0536], ["O", "1a", 0.2755, 0.2052, 0.3111], ["O", "1a", 0.2821, 0.0897, 0.5591], ["O", "1a", 0.6428, 0.0979, 0.3965], ["O", "1a", 0.6454, 0.8563, 0.8952], ["O", "1a", 0.6348, 0.3466, 0.9043], ["O", "1a", 0.6499, 0.6065, 0.4044], ["O", "1a", 0.9047, 0.3286, 0.2191], ["O", "1a", 0.9107, 0.8222, 0.2163], ["O", "1a", 0.9104, 0.5675, 0.7111], ["O", "1a", 0.9204, 0.0864, 0.7212]], "relaxed_in": "r²SCAN", "starting_structure": "a calculated one from the Materials Project", "slab": {"atoms": 162, "thickness_A": 19.9, "surface_cell": {"a": 8.85, "b": 12.71, "gamma": 80.1}}}, "ground_state": {"method": "r²SCAN", "program": "dft", "energy_above_hull_meV_per_atom": 45, "magnetic_order": "antiferromagnetic"}, "notes_on_the_results": {"notes": ["The surface stress isn't converged with thickness: a thinner slab gives 0.1 N/m.", "Another cut of this face, which the learned potential puts about as low or lower, wasn't calculated to the end or failed a check.", "The remaining notes are on the crystal's structure and ground state.", "Without a U, the gap in r²SCAN of a compound with moments on an open d shell can be several times too narrow."]}, "run_times": {"this_property": ["The learned potential PET-OMat, first guess at the structure, which DFT may not use (54 atoms): 17 s on 4 vCPUs (AMD EPYC).", "The learned potential PET-OMat, screening and relaxations of candidate slabs, 6 runs: from 10 s (at most 96 atoms) to 21 min (at most 200 atoms, 11 faces) on 16 vCPUs (AMD EPYC), summing to 33 min.", "r²SCAN single point, 15 runs (spin-polarised): from 77 s (108 atoms, 4 k-points, cell with vacuum) to 15 min (162 atoms, 12 k-points, cell with vacuum) on 16 vCPUs (AMD EPYC), summing to 95 min.", "r²SCAN single point, 10 runs (spin-polarised): from 4.1 min (54 atoms, 308 k-points) to 19 min (162 atoms, 28 k-points, cell with vacuum) on 32 vCPUs, summing to 1.9 h.", "r²SCAN relaxation in a fixed cell, 6 runs (spin-polarised, cell with vacuum): from 4.2 min (108 atoms, 6 k-points, 6 steps) to 14 min (162 atoms, 6 k-points, 8 steps) on 16 vCPUs (AMD EPYC), summing to 54 min.", "r²SCAN relaxation in a fixed cell (162 atoms, 20 k-points, spin-polarised, cell with vacuum, 7 steps): 17 min on 32 vCPUs (AMD EPYC).", "r²SCAN single point with band energies (162 atoms, 35 k-points, bands at 17 k-points, spin-polarised, cell with vacuum): 20 min on 32 vCPUs (AMD EPYC).", "r²SCAN single point with band energies, 4 runs (spin-polarised): from 26 s (54 atoms, 12 k-points, bands at 1 k-point) to 20 min (162 atoms, 12 k-points, bands at 17 k-points, cell with vacuum) on 16 vCPUs (AMD EPYC), summing to 37 min.", "HSE06 single point with band energies (54 atoms, 12 k-points, bands at 5 k-points, spin-polarised): 3.1 min on 32 vCPUs (AMD EPYC).", "HSE06 single point, out of memory (108 atoms, 6 k-points, spin-polarised, cell with vacuum): 54 s on 16 vCPUs (AMD EPYC).", "HSE06 single point, 2 runs (108 atoms, 4 k-points, spin-polarised, cell with vacuum): 7.5 to 7.7 min each on 32 vCPUs (AMD EPYC).", "Together these used 149 vCPU-hours.", "These runs were for 5 cuts of its faces together."]}}